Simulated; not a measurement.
{"formula": "Zr5MoRu4", "space_group": "P4/mmm", "property": "orbital make-up of the electronic states", "method": {"name": "r²SCAN, with Löwdin's projections of the states", "program": "our DFT code", "known_error": "In our tests on 61 crystals, our DFT code and VASP agreed within 0.05 eV on a centre and 1 point on a share nine times in ten, but another choice of orbitals often changes a share by 10 to 60% of itself, and typically moves a centre by 0.1 eV, or by 0.3 for an early metal's d and 0.7 for a metal's p."}, "notes": ["Our DFT code projects the states on free atoms' orbitals, made orthogonal by Löwdin's method, and our own script averages over energy, so counts and shares are approximate.", "A shell's centre is the mean energy of the middle 80% of its filled states, over all its element's atoms, and its marks are the means around their 10% and 90% points. Its count includes its share of the bonds, so a formally empty shell has one too.", "Energies are from the Fermi level, and states are counted down to −12 eV, or −17 for Zr 4d and Mo 4d. A shell may have gaps between its marks, so its centre is a mean and needn't be a level. Weight in a distant band can pull a mark far out, and the centre too.", "Densities of states are of both spins, and are converged to about 5%, except beside narrow peaks and in dips. Those at the Fermi level are averaged over about 0.1 eV, so beside a steep edge they take in its tail.", "The rest of the states lies in shells that aren't named, such as most elements' outer s, or in no orbital, as between the atoms. Most metals' empty p shells aren't projected on, so their neighbours' counts and shares take in part of that weight."], "structure": {"cell": {"a": 3.268, "c": 16.456}, "sites": [["Zr", "1a", 0, 0, 0], ["Zr", "2g", 0, 0, 0.1991], ["Zr", "2g", 0, 0, 0.3978], ["Mo", "1d", 0.5, 0.5, 0.5], ["Ru", "2h", 0.5, 0.5, 0.0985], ["Ru", "2h", 0.5, 0.5, 0.295]], "relaxed_in": "r²SCAN", "starting_structure": "a calculated one from the Alexandria database"}, "values": {"filled_shells": {"Zr 4d": {"electrons_per_atom": 2.9, "centre_eV": -2.5, "lower_mark_eV": -4.1, "upper_mark_eV": -0.7}, "Mo 4d": {"electrons_per_atom": 5.4, "centre_eV": -1.52, "lower_mark_eV": -3.2, "upper_mark_eV": -0.3}, "Ru 4d": {"electrons_per_atom": 7.4, "centre_eV": -2.55, "lower_mark_eV": -3.9, "upper_mark_eV": -1.3}}, "states_at_the_fermi_level_per_eV_per_atom": 0.47, "mean_states_per_eV_per_atom_in_ranges_from_the_fermi_level": {"−1.5 to 0 eV": 0.85, "−0.3 to 0 eV": 0.51, "0 to 0.3 eV": 0.47, "0 to 1.5 eV": 0.72}, "shares_at_the_fermi_level_percent": {"Zr 4d": 32, "Mo 4d": 31, "Ru 4d": 20, "the rest": 17}, "states_at_the_fermi_level_per_eV_per_atom_of_its_element": {"Zr 4d": 0.3, "Mo 4d": 1.46, "Ru 4d": 0.24}}, "ground_state": {"method": "r²SCAN", "program": "our DFT code", "energy_above_hull_meV_per_atom": 33, "magnetic_order": "none"}, "notes_on_the_results": {"notes": ["Within 1.5 eV of the Fermi level the density of states, per eV and atom and averaged over about 0.1 eV, is highest (1.37) at the lower end of that range. Within 1.5 eV of the Fermi level it is lowest (0.32) at +0.40 eV."]}, "run_times": {"this_property": ["Our DFT code, r²SCAN single point with density of states (10 atoms, 363 k-points, 1,600-point k-mesh for the density of states): 13 s on 16 vCPUs (AMD EPYC)."]}}